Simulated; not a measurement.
{"formula": "CuUO4", "space_group": "P2_1/c", "property": "Bader charges", "method": {"name": "r²SCAN+U (U = 3 eV on Cu), with Bader's analysis of the density", "program": "our DFT code", "known_error": "In our tests on over 100 crystals, our DFT code's and VASP's mean charges of an element differed by 0.01 e in the median, and by about 0.3 e at most, in perchlorates, where our DFT code's match a calculation with all the electrons."}, "notes": ["Sites are numbered by element in the order of the structure's list, and are given only where an element's atoms differ by 0.05 e or more.", "A Bader charge is not an oxidation state: in a salt it's usually smaller, and in an alloy it also counts how the atoms share the space.", "Our own script averages the atoms' charges, and gives any maximum of the density on a bond between two like atoms of a non-metal or metalloid to those atoms.", "The values leave out spin–orbit coupling.", "The remaining notes are on the crystal's structure and ground state.", "In our tests on ten oxides and oxychlorides of divalent Cu, the gap in r²SCAN with a U missed measured ones by 0.4 eV on average, and was from 1.0 too narrow to 0.4 too wide.", "With spin–orbit coupling a gap in r²SCAN+U is usually too narrow, so it needn't be nearer the real one than the gap without.", "r²SCAN+U can choose the wrong magnetic order, or give one to a crystal that really has none."], "structure": {"cell": {"a": 5.473, "b": 4.975, "c": 6.228, "beta": 111.77}, "sites": [["Cu", "2a", 0, 0, 0], ["U", "2d", 0.5, 0, 0.5], ["O", "4e", 0.1861, 0.2039, 0.42], ["O", "4e", 0.3317, 0.6815, 0.6597]], "relaxed_in": "r²SCAN+U (U = 3 eV on Cu)", "starting_structure": "a calculated one from the Materials Project"}, "values": {"mean_charges_e": {"Cu": 1.27, "U": 3.04, "O": -1.08}, "charges_of_unlike_sites_e": {"O1": -1.02, "O2": -1.14}, "mean_basin_volumes_Å3": {"Cu": 10.2, "U": 14.4, "O": 13.5}}, "ground_state": {"method": "r²SCAN+U", "program": "our DFT code", "energy_above_hull_meV_per_atom": 6, "magnetic_order": "antiferromagnetic"}, "run_times": {"this_property": ["Our DFT code, r²SCAN+U single point with Bader charges (24 atoms, 120 k-points, spin-polarised): 1.7 min on 16 vCPUs (AMD EPYC)."]}}